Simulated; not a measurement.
{"material": "amorphous SiO₂/largely crystalline HfO₂ with an oxide layer of 50% Nb and 50% Tl", "family": "dipole layers between amorphous silica and largely crystalline hafnia", "design": {"dopant": "Nb", "codopant": "Tl", "share": 50}, "added_cations_1e14_per_cm2": {"Nb": 3.63, "Tl": 3.63}, "method": "Learned potentials made this structure. NEP89 quenched the two films, and PET-MAD relaxed them, and then, with every mass set to 25 u, melted the middle of the stack at 5000 K, held it at 3200 K for 4.5 ps, cooled it to 1400 K in 9 ps and then to 100 K, and relaxed it. r²SCAN at 500 eV (PAW, Γ point, dipole correction) then relaxed it for up to 12 steps, towards 0.12 eV/Å. Atoms tagged 0 stayed where the potentials put them, and those tagged 2 moved as one body. The undoped stacks' and crystalline oxides' values were calculated beforehand in the DFT code, with the same PAW files. A threshold shift is the vacuum step of a blank, which is the same stack with a layer of HfO₂, less this stack's.", "check_against_measurements": "This method missed its check: for six elements, differences between mean shifts were 0.32 V off, where 0.25 was allowed and predicting no change gives 0.44. That supports a large change's direction, and not its size. The other quantities are unchecked. No measured shift was compared for Nb. No measured shift was compared for Tl.", "limits": "There is no silicon channel, gate metal or fixed charge, and the layer was put at the interface by hand. The potentials have no explicit long-range electrostatics. PET-MAD's energies favour large dipoles more than r²SCAN's do, so it probably exaggerates differences between layers. The slab's free faces can set its gap. The melt's height is fixed by an assumed volume for each oxide, which the added thickness mostly repeats.", "note": "This is one small glass. Its step scatters from glass to glass by 0.6 to 1.2 V, depending on the layer, so only the mean of many is a prediction. A state's shares are as the DFT code divides it among the atoms, and another division would give other shares.", "zero_of_the_shifts": "The blank only adds HfO₂ to HfO₂, which should shift nothing, yet its vacuum step lies 0.26 ± 0.05 V from that of the stack with no layer, for an unknown cause. So the zero of these shifts is unsure by about that much, and those from the blank were mostly more negative than the measured ones.", "threshold_shift_of_all_cells_V": {"mean": -0.577, "standard_error": 0.077, "cells": 125, "mean_from_the_stack_with_no_layer": -0.313}, "r2SCAN": {"vacuum_step_hafnia_less_silica_eV": -1.289, "slab_gap_eV": 2.718, "highest_filled_state_shares": {"Si": 0.03, "O": 0.58, "Hf": 0.01, "Tl": 0.36, "Nb": 0.01}, "lowest_empty_state_shares": {"Si": 0.0, "O": 0.3, "Hf": 0.07, "Tl": 0.01, "Nb": 0.61}, "threshold_shift_V": 0.327, "largest_force_left_eV_per_angstrom": 0.165, "dopants": {"Nb": {"effective_coordination_number": 4.59, "oxygen_bond_angstrom": 1.912, "share_of_its_oxygens_on_Si": 0.32, "share_of_its_oxygens_on_Hf": 0.63}, "Tl": {"effective_coordination_number": 3.57, "oxygen_bond_angstrom": 2.705, "share_of_its_oxygens_on_Si": 0.4, "share_of_its_oxygens_on_Hf": 0.4}}, "Si_O_Si_bridges": 44, "oxygens_on_one_Si": 8, "O_O_bonds": 0}, "structure_from_the_learned_potentials": {"cell_angstrom": [10.5, 10.5, 29.0], "elements": "Si O Si O O Si Si O Si O O O O Si O Si O O O O Si O Si O O Si Si Si O O O O Si O O Si O O O Si O O O Si O Si O O O O O O O Si Si O O O O O O O Si Si Si O Si O O Si O O Hf Hf Hf Hf Hf O O O Hf Hf O Hf Hf O O O O O O Hf O O O O O O Hf Hf O Hf O O O O O O Hf O O O Hf O Hf O Hf Hf O O O O O Hf O Hf O O O O O Hf Hf O Hf Hf O O O O O O O O Tl O O Nb Nb O O Nb O O O O O Tl O Tl O O Nb Tl", "tags": "11110010100100000000010111100001010100101010001010110011000111111111001122212222211122112112121211111212111212122212112122121212122112212111212211111111111111111111", "positions_angstrom": [[7.224, 4.801, 8.868], [5.302, 2.088, 11.614], [1.249, 1.745, 10.913], [2.63, 1.293, 11.706], [0.617, 8.298, 5.51], [5.634, 7.336, 8.19], [5.439, 3.69, 11.274], [6.863, 6.361, 8.64], [9.89, 8.409, 11.369], [8.092, 10.269, 7.586], [0.619, 5.64, 5.645], [4.944, 7.94, 9.519], [3.835, 1.949, 5.019], [0.667, 4.243, 6.475], [4.625, 6.351, 7.364], [8.202, 0.136, 5.991], [4.425, 3.103, 7.261], [7.179, 9.641, 5.18], [0.771, 4.534, 8.074], [8.822, 2.155, 8.22], [4.677, 1.736, 8.099], [6.145, 4.029, 9.857], [8.435, 2.931, 6.853], [2.569, 9.113, 9.471], [6.074, 4.511, 12.554], [2.42, 4.548, 10.9], [4.085, 1.211, 10.972], [1.352, 7.004, 6.106], [7.817, 1.752, 5.868], [5.42, 7.312, 5.018], [9.778, 3.491, 6.153], [0.003, 9.001, 9.987], [3.579, 0.453, 5.662], [7.899, 1.365, 12.664], [2.006, 3.444, 6.043], [3.867, 8.776, 10.369], [9.753, 10.49, 5.511], [1.272, 7.04, 7.739], [3.467, 7.958, 11.72], [5.799, 8.831, 5.584], [4.562, 10.161, 10.895], [2.869, 7.014, 5.557], [1.447, 3.31, 10.584], [7.788, 0.97, 8.634], [6.238, 1.427, 8.423], [0.658, 9.84, 6.007], [8.574, 4.848, 9.709], [2.009, 0.063, 5.453], [0.201, 6.159, 10.068], [0.725, 9.852, 7.616], [8.188, 0.589, 10.144], [9.168, 9.655, 12.109], [3.978, 0.544, 7.24], [3.627, 3.347, 5.865], [9.347, 5.68, 10.883], [1.19, 0.861, 9.568], [5.976, 8.555, 7.177], [4.214, 4.76, 5.266], [7.401, 4.099, 7.376], [1.823, 5.308, 12.21], [0.653, 7.921, 12.317], [3.882, 1.827, 9.49], [5.259, 4.899, 13.933], [1.184, 5.874, 8.855], [8.894, 0.71, 11.628], [3.91, 4.154, 11.274], [1.126, 9.804, 9.158], [9.508, 4.842, 12.189], [4.566, 9.791, 5.101], [4.319, 6.324, 5.761], [10.355, 1.473, 11.674], [2.58, 5.553, 9.627], [6.845, 4.452, 22.45], [9.433, 2.699, 23.549], [4.182, 9.702, 23.542], [2.586, 4.423, 18.318], [9.435, 9.699, 23.546], [8.286, 0.953, 23.974], [5.436, 6.2, 21.966], [2.714, 6.201, 22.161], [1.599, 4.452, 22.453], [2.652, 8.082, 18.728], [4.194, 4.658, 19.49], [0.07, 2.824, 19.891], [9.432, 6.198, 23.548], [5.476, 4.455, 23.925], [9.487, 7.742, 19.592], [1.425, 4.416, 20.333], [0.226, 7.954, 23.915], [1.02, 0.973, 20.225], [1.291, 2.736, 18.255], [1.599, 7.952, 22.445], [3.757, 1.463, 19.995], [8.284, 4.452, 23.977], [8.701, 2.343, 19.57], [0.225, 4.448, 23.923], [8.536, 2.325, 17.04], [6.628, 4.407, 20.331], [10.386, 9.5, 19.835], [2.476, 0.99, 18.571], [1.624, 6.29, 18.428], [6.848, 7.947, 22.447], [6.18, 10.044, 17.83], [2.712, 2.704, 22.165], [6.507, 0.852, 20.213], [3.004, 0.514, 16.608], [3.865, 9.834, 18.643], [0.187, 2.694, 21.967], [5.186, 2.84, 19.851], [7.966, 6.198, 22.155], [6.664, 8.009, 20.293], [5.433, 2.71, 21.965], [6.849, 0.952, 22.447], [2.712, 9.703, 22.153], [7.693, 1.036, 18.266], [5.475, 0.954, 23.914], [8.0, 3.958, 18.238], [5.484, 9.57, 19.858], [8.286, 7.945, 23.974], [7.345, 5.967, 18.502], [7.961, 2.704, 22.16], [3.035, 7.956, 23.972], [9.729, 4.633, 19.076], [4.182, 2.704, 23.551], [1.403, 7.968, 20.39], [1.596, 0.952, 22.447], [8.153, 4.928, 16.422], [3.035, 0.95, 23.972], [1.322, 9.655, 18.428], [0.184, 9.703, 21.961], [5.476, 7.952, 23.918], [5.689, 6.238, 19.666], [3.941, 6.747, 15.718], [3.035, 4.455, 23.982], [4.184, 6.202, 23.551], [0.157, 6.236, 19.87], [5.435, 9.698, 21.958], [9.121, 10.269, 18.584], [4.214, 7.708, 19.887], [6.327, 2.735, 18.256], [0.191, 6.197, 21.968], [8.092, 7.878, 16.236], [0.226, 0.947, 23.921], [7.958, 9.699, 22.165], [0.242, 3.785, 15.733], [2.171, 7.335, 14.61], [5.144, 0.778, 15.46], [7.095, 6.466, 16.606], [4.61, 9.812, 16.603], [5.985, 5.914, 15.007], [8.8, 7.229, 11.186], [3.898, 2.306, 15.776], [3.961, 5.861, 13.719], [5.011, 3.524, 14.747], [3.118, 5.121, 16.547], [3.718, 2.716, 17.676], [2.39, 2.504, 14.929], [8.427, 3.426, 13.706], [5.111, 8.542, 15.362], [6.44, 9.915, 13.321], [5.253, 6.715, 17.486], [3.118, 8.282, 16.789], [2.238, 7.015, 12.829], [10.35, 9.044, 15.903]]}, "structure_after_r2SCAN": {"cell_angstrom": [10.5, 10.5, 29.0], "elements": "Si O Si O O Si Si O Si O O O O Si O Si O O O O Si O Si O O Si Si Si O O O O Si O O Si O O O Si O O O Si O Si O O O O O O O Si Si O O O O O O O Si Si Si O Si O O Si O O Hf Hf Hf Hf Hf O O O Hf Hf O Hf Hf O O O O O O Hf O O O O O O Hf Hf O Hf O O O O O O Hf O O O Hf O Hf O Hf Hf O O O O O Hf O Hf O O O O O Hf Hf O Hf Hf O O O O O O O O Tl O O Nb Nb O O Nb O O O O O Tl O Tl O O Nb Tl", "tags": "11110010100100000000010111100001010100101010001010110011000111111111001122212222211122112112121211111212111212122212112122121212122112212111212211111111111111111111", "positions_angstrom": [[7.216, 4.801, 8.878], [5.294, 2.185, 11.62], [1.244, 1.773, 10.928], [2.644, 1.3, 11.684], [0.617, 8.298, 5.51], [5.634, 7.336, 8.19], [5.412, 3.784, 11.255], [6.863, 6.361, 8.64], [9.892, 8.421, 11.326], [8.092, 10.269, 7.586], [0.619, 5.64, 5.645], [4.951, 7.977, 9.502], [3.835, 1.949, 5.019], [0.667, 4.243, 6.475], [4.625, 6.351, 7.364], [8.202, 0.136, 5.991], [4.425, 3.103, 7.261], [7.179, 9.641, 5.18], [0.771, 4.534, 8.074], [8.822, 2.155, 8.22], [4.677, 1.736, 8.099], [6.076, 4.053, 9.805], [8.435, 2.931, 6.853], [2.581, 9.19, 9.452], [6.074, 4.696, 12.451], [2.386, 4.612, 10.945], [4.102, 1.291, 10.951], [1.352, 7.004, 6.106], [7.817, 1.752, 5.868], [5.42, 7.312, 5.018], [9.778, 3.491, 6.153], [-0.009, 9.014, 9.939], [3.579, 0.453, 5.662], [7.897, 1.305, 12.714], [2.006, 3.444, 6.043], [3.908, 8.888, 10.312], [9.753, 10.49, 5.511], [1.272, 7.04, 7.739], [3.543, 8.142, 11.703], [5.799, 8.831, 5.584], [4.642, 10.268, 10.786], [2.869, 7.014, 5.557], [1.424, 3.355, 10.664], [7.788, 0.97, 8.634], [6.238, 1.427, 8.423], [0.658, 9.84, 6.007], [8.509, 4.819, 9.815], [2.009, 0.063, 5.453], [0.151, 6.136, 10.049], [0.725, 9.852, 7.616], [8.178, 0.616, 10.155], [9.176, 9.658, 12.074], [3.978, 0.544, 7.24], [3.627, 3.347, 5.865], [9.343, 5.666, 10.947], [1.161, 0.909, 9.567], [5.976, 8.555, 7.177], [4.214, 4.76, 5.266], [7.401, 4.099, 7.376], [1.843, 5.434, 12.24], [0.692, 7.978, 12.225], [3.868, 1.901, 9.474], [5.297, 5.158, 13.828], [1.162, 5.877, 8.857], [8.891, 0.721, 11.643], [3.876, 4.206, 11.299], [1.12, 9.85, 9.154], [9.558, 4.877, 12.282], [4.566, 9.791, 5.101], [4.319, 6.324, 5.761], [10.355, 1.481, 11.689], [2.55, 5.598, 9.656], [6.779, 4.835, 22.371], [9.367, 3.082, 23.47], [4.116, 10.084, 23.462], [2.546, 4.778, 18.163], [9.369, 10.082, 23.467], [8.22, 1.336, 23.895], [5.37, 6.583, 21.886], [2.648, 6.584, 22.082], [1.533, 4.835, 22.373], [2.584, 8.485, 18.604], [4.195, 5.03, 19.262], [0.057, 3.207, 19.801], [9.366, 6.581, 23.469], [5.41, 4.838, 23.846], [9.478, 8.113, 19.516], [1.398, 4.792, 20.25], [0.16, 8.337, 23.836], [0.991, 1.34, 20.123], [1.208, 3.126, 18.133], [1.533, 8.335, 22.366], [3.618, 2.117, 19.741], [8.218, 4.835, 23.897], [8.699, 2.717, 19.394], [0.159, 4.83, 23.843], [8.405, 2.519, 16.838], [6.539, 4.833, 20.315], [10.363, 9.877, 19.742], [2.4, 1.403, 18.386], [1.606, 6.667, 18.344], [6.782, 8.33, 22.367], [6.126, 10.37, 17.761], [2.646, 3.087, 22.086], [6.404, 1.248, 20.126], [2.959, 0.816, 16.447], [3.784, 10.275, 18.607], [0.121, 3.077, 21.887], [5.224, 3.257, 19.79], [7.9, 6.581, 22.076], [6.631, 8.353, 20.2], [5.367, 3.093, 21.886], [6.783, 1.335, 22.368], [2.646, 10.086, 22.074], [7.598, 1.381, 18.199], [5.409, 1.336, 23.834], [8.101, 4.249, 17.952], [5.431, 9.891, 19.76], [8.22, 8.328, 23.895], [7.34, 6.19, 18.335], [7.895, 3.087, 22.081], [2.969, 8.339, 23.893], [9.71, 5.001, 18.974], [4.116, 3.086, 23.472], [1.385, 8.369, 20.304], [1.53, 1.335, 22.368], [8.297, 5.3, 16.217], [2.969, 1.333, 23.893], [1.237, 10.031, 18.272], [0.118, 10.086, 21.882], [5.41, 8.335, 23.838], [5.694, 6.576, 19.495], [3.998, 7.077, 15.621], [2.969, 4.838, 23.903], [4.118, 6.585, 23.472], [0.14, 6.6, 19.768], [5.369, 10.081, 21.879], [9.03, 10.608, 18.529], [4.213, 8.068, 19.67], [6.329, 3.169, 18.165], [0.125, 6.58, 21.889], [8.114, 8.244, 16.137], [0.16, 1.33, 23.841], [7.892, 10.082, 22.085], [0.563, 4.741, 14.583], [2.24, 7.658, 14.508], [5.102, 1.041, 15.283], [7.163, 6.789, 16.446], [4.599, 10.144, 16.486], [6.044, 6.201, 14.856], [8.805, 7.228, 11.204], [3.787, 2.541, 15.515], [4.0, 6.12, 13.612], [4.996, 3.814, 14.662], [3.034, 5.56, 16.418], [3.57, 3.11, 17.319], [2.339, 2.795, 14.566], [8.211, 3.376, 13.887], [5.158, 8.868, 15.27], [6.492, 9.794, 13.173], [5.322, 7.021, 17.323], [3.187, 8.615, 16.71], [2.318, 7.199, 12.775], [9.936, 10.022, 15.962]]}, "run_times": ["melt and quench of 2 cells with the learned potential PET-MAD, 64 runs (164 atoms): 2,164 to 11,485 s each on 4 vCPUs (AMD EPYC, Intel Xeon).", "r²SCAN relaxation, 126 runs (164 atoms): 118 to 1,470 s each on 16 vCPUs (AMD EPYC, Intel Xeon).", "HSE06 single point, 4 runs (164 atoms): 446 to 1,003 s each on 16 vCPUs (AMD EPYC, Intel Xeon)."]}